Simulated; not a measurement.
{"material": "amorphous SiO₂/largely crystalline HfO₂ with an oxide layer of 75% Al and 25% Pb", "family": "dipole layers between amorphous silica and largely crystalline hafnia", "design": {"dopant": "Pb", "codopant": "Al", "share": 75}, "added_cations_1e14_per_cm2": {"Al": 5.44, "Pb": 1.81}, "method": "Learned potentials made this structure. NEP89 quenched the two films, and PET-MAD relaxed them, and then, with every mass set to 25 u, melted the middle of the stack at 5000 K, held it at 3200 K for 4.5 ps, cooled it to 1400 K in 9 ps and then to 100 K, and relaxed it. r²SCAN at 500 eV (PAW, Γ point, dipole correction) then relaxed it for up to 12 steps, towards 0.12 eV/Å. Atoms tagged 0 stayed where the potentials put them, and those tagged 2 moved as one body. The undoped stacks' and crystalline oxides' values were calculated beforehand in the DFT code, with the same PAW files. A threshold shift is the vacuum step of a blank, which is the same stack with a layer of HfO₂, less this stack's.", "check_against_measurements": "This method missed its check: for six elements, differences between mean shifts were 0.32 V off, where 0.25 was allowed and predicting no change gives 0.44. That supports a large change's direction, and not its size. The other quantities are unchecked. Measured with Al alone, in other stacks: +40 mV for each 10¹⁴/cm² (Suarez-Segovia et al., IEEE Electron Device Letters), and +0.12 V for 0.56 nm of its oxide (Zheng et al., IEEE Transactions on Electron Devices, 2022). No measured shift was compared for Pb.", "limits": "There is no silicon channel, gate metal or fixed charge, and the layer was put at the interface by hand. The potentials have no explicit long-range electrostatics. PET-MAD's energies favour large dipoles more than r²SCAN's do, so it probably exaggerates differences between layers. The slab's free faces can set its gap. The melt's height is fixed by an assumed volume for each oxide, which the added thickness mostly repeats.", "note": "This is one small glass. Its step scatters from glass to glass by 0.6 to 1.2 V, depending on the layer, so only the mean of many is a prediction. A state's shares are as the DFT code divides it among the atoms, and another division would give other shares.", "zero_of_the_shifts": "The blank only adds HfO₂ to HfO₂, which should shift nothing, yet its vacuum step lies 0.26 ± 0.05 V from that of the stack with no layer, for an unknown cause. So the zero of these shifts is unsure by about that much, and those from the blank were mostly more negative than the measured ones. This layer's mean shift is negative from the blank and positive from the stack with no layer, so the calculation doesn't show which way it moves a threshold.", "threshold_shift_of_all_cells_V": {"mean": -0.208, "standard_error": 0.081, "cells": 128, "mean_from_the_stack_with_no_layer": 0.057}, "r2SCAN": {"vacuum_step_hafnia_less_silica_eV": -0.716, "slab_gap_eV": 3.793, "highest_filled_state_shares": {"O": 0.94, "Si": 0.0, "Hf": 0.01, "Pb": 0.0, "Al": 0.05}, "lowest_empty_state_shares": {"O": 0.41, "Si": 0.02, "Hf": 0.02, "Pb": 0.54, "Al": 0.01}, "threshold_shift_V": -0.833, "largest_force_left_eV_per_angstrom": 0.076, "dopants": {"Al": {"effective_coordination_number": 4.03, "oxygen_bond_angstrom": 1.787, "share_of_its_oxygens_on_Si": 0.45, "share_of_its_oxygens_on_Hf": 0.55}, "Pb": {"effective_coordination_number": 3.89, "oxygen_bond_angstrom": 2.418, "share_of_its_oxygens_on_Si": 0.71, "share_of_its_oxygens_on_Hf": 0.57}}, "Si_O_Si_bridges": 41, "oxygens_on_one_Si": 14, "O_O_bonds": 0}, "structure_from_the_learned_potentials": {"cell_angstrom": [10.5, 10.5, 29.0], "elements": "O O Si O O O O O O O Si O O O Si Si O O Si Si O O Si Si O O Si O Si Si O Si Si Si Si Si O Si Si O Si O Si O O O O O Si O O O O O O Si O O O O O O O Si O O Si O O O O O Hf O O Hf O O O O O Hf Hf Hf O Hf O O O O Hf O O O Hf O O Hf Hf O O O O O O O Hf O O O Hf Hf Hf O O O O O O O O Hf O O O Hf Hf Hf O Hf O Hf O O Hf O O O O Hf Hf Hf O O O O Pb O O O Pb Al Al Al O O Al O O Al O O Al", "tags": "0101110100101101000010010111110001110000000001010000111101111101111110002112122122111122222122111122112112122111211221212211211212222112112212211111111111111111111", "positions_angstrom": [[8.918, 8.432, 8.513], [3.624, 9.569, 12.516], [9.775, 1.052, 7.28], [7.947, 10.269, 10.184], [0.222, 9.641, 10.213], [5.52, 0.663, 11.183], [4.837, 8.443, 8.111], [7.949, 5.138, 14.223], [6.283, 1.078, 8.727], [0.777, 1.049, 6.692], [7.576, 8.806, 12.46], [5.702, 6.305, 5.683], [10.316, 2.33, 13.781], [5.018, 6.433, 10.12], [7.134, 6.383, 6.555], [0.111, 2.709, 12.281], [3.78, 4.45, 5.428], [2.109, 9.531, 5.568], [1.842, 8.138, 6.409], [5.511, 2.351, 8.082], [0.645, 10.08, 17.608], [2.535, 3.349, 7.382], [4.111, 5.93, 6.079], [8.178, 3.756, 10.618], [6.579, 3.515, 7.859], [8.974, 6.464, 16.158], [0.581, 0.808, 10.002], [4.212, 4.253, 11.493], [0.992, 9.107, 16.306], [9.111, 9.138, 10.003], [4.159, 5.885, 7.703], [8.142, 3.76, 7.581], [2.794, 3.078, 8.951], [1.807, 5.564, 14.043], [2.59, 4.352, 11.483], [9.301, 5.256, 15.12], [8.94, 2.442, 6.98], [2.239, 0.499, 6.266], [9.228, 8.556, 6.923], [8.087, 7.658, 6.153], [5.133, 6.892, 8.546], [8.111, 5.044, 6.556], [3.501, 2.99, 6.117], [4.367, 2.756, 9.15], [4.866, 2.257, 6.607], [0.112, 1.318, 11.439], [2.849, 6.98, 5.76], [6.925, 4.736, 10.979], [3.508, 9.333, 8.441], [3.264, 0.193, 7.547], [6.653, 6.576, 8.098], [2.259, 8.384, 7.978], [8.695, 8.243, 11.343], [2.087, 5.616, 12.389], [1.696, 3.171, 12.157], [4.743, 9.722, 11.359], [0.204, 7.961, 6.466], [2.262, 4.297, 9.874], [7.55, 2.272, 10.735], [5.498, 5.984, 12.778], [6.09, 8.83, 11.698], [8.199, 10.048, 13.309], [8.663, 4.085, 9.092], [6.84, 0.934, 10.246], [3.758, 9.577, 10.021], [9.521, 3.738, 11.572], [5.441, 5.352, 11.32], [1.89, 1.692, 9.49], [0.195, 5.625, 14.247], [9.102, 10.183, 6.671], [2.8, 1.732, 5.335], [9.939, 0.973, 8.9], [10.387, 8.195, 23.238], [4.915, 9.367, 15.074], [8.518, 2.773, 19.682], [6.886, 2.947, 23.241], [1.655, 5.429, 20.053], [1.639, 4.24, 23.613], [3.386, 1.472, 21.851], [5.608, 6.932, 15.532], [10.385, 9.447, 21.655], [3.386, 2.946, 23.239], [5.101, 1.665, 17.85], [0.11, 9.332, 19.546], [8.69, 10.436, 19.701], [8.621, 6.406, 18.078], [8.637, 1.802, 23.665], [3.386, 6.723, 21.853], [6.888, 6.722, 21.853], [8.635, 9.49, 23.613], [8.637, 5.61, 22.14], [6.627, 0.272, 18.02], [10.387, 6.724, 21.849], [1.635, 1.8, 23.663], [1.704, 1.538, 18.235], [9.632, 7.849, 18.925], [5.024, 2.906, 19.446], [10.344, 3.928, 19.536], [3.387, 8.196, 23.24], [5.136, 1.8, 23.664], [1.696, 0.188, 19.97], [0.092, 5.431, 18.18], [10.386, 1.473, 21.852], [10.392, 9.227, 15.123], [1.517, 2.034, 16.065], [5.137, 7.05, 23.665], [5.256, 6.722, 18.508], [6.886, 9.446, 21.656], [10.386, 4.197, 21.658], [10.318, 2.276, 18.139], [6.742, 9.43, 19.532], [8.407, 1.44, 18.029], [6.888, 8.195, 23.24], [1.802, 8.104, 19.457], [3.054, 3.13, 17.774], [5.132, 4.241, 23.614], [8.633, 4.242, 23.615], [7.047, 7.824, 18.385], [6.887, 1.473, 21.853], [5.118, 5.359, 20.036], [8.639, 7.05, 23.665], [5.136, 0.36, 22.14], [7.236, 7.801, 13.732], [4.484, 2.217, 15.966], [3.386, 4.196, 21.655], [3.298, 4.215, 19.522], [6.853, 3.95, 19.481], [1.635, 0.36, 22.138], [4.14, 8.309, 17.69], [5.136, 5.61, 22.141], [5.136, 9.49, 23.613], [8.635, 0.361, 22.14], [6.886, 4.195, 21.657], [1.542, 7.654, 16.86], [3.483, 9.371, 19.472], [1.634, 9.491, 23.611], [9.12, 1.119, 16.019], [8.603, 5.296, 19.941], [3.386, 9.445, 21.656], [10.386, 2.946, 23.241], [3.651, 7.95, 15.806], [1.636, 5.61, 22.141], [1.635, 7.05, 23.665], [6.76, 5.355, 18.034], [1.654, 2.892, 19.782], [9.625, 3.91, 15.932], [3.731, 0.662, 14.318], [7.695, 9.335, 16.026], [2.503, 7.019, 14.369], [3.449, 0.41, 18.04], [1.503, 8.598, 12.931], [8.834, 10.118, 15.021], [6.573, 6.165, 14.092], [6.463, 8.531, 15.238], [5.113, 0.132, 20.038], [2.575, 4.435, 14.901], [10.307, 2.377, 15.518], [3.302, 5.84, 18.161], [5.082, 8.103, 19.968], [2.931, 3.14, 16.004], [6.928, 2.727, 17.72], [2.367, 9.559, 15.457], [1.574, 6.55, 18.482]]}, "structure_after_r2SCAN": {"cell_angstrom": [10.5, 10.5, 29.0], "elements": "O O Si O O O O O O O Si O O O Si Si O O Si Si O O Si Si O O Si O Si Si O Si Si Si Si Si O Si Si O Si O Si O O O O O Si O O O O O O Si O O O O O O O Si O O Si O O O O O Hf O O Hf O O O O O Hf Hf Hf O Hf O O O O Hf O O O Hf O O Hf Hf O O O O O O O Hf O O O Hf Hf Hf O O O O O O O O Hf O O O Hf Hf Hf O Hf O Hf O O Hf O O O O Hf Hf Hf O O O O Pb O O O Pb Al Al Al O O Al O O Al O O Al", "tags": "0101110100101101000010010111110001110000000001010000111101111101111110002112122122111122222122111122112112122111211221212211211212222112112212211111111111111111111", "positions_angstrom": [[8.918, 8.432, 8.513], [3.658, 9.789, 12.475], [9.775, 1.052, 7.28], [7.983, 10.342, 10.149], [0.256, 9.705, 10.202], [5.541, 0.771, 11.17], [4.837, 8.443, 8.111], [8.004, 5.494, 14.036], [6.283, 1.078, 8.727], [0.777, 1.049, 6.692], [7.598, 9.037, 12.334], [5.702, 6.305, 5.683], [10.322, 2.494, 13.695], [5.013, 6.494, 10.12], [7.134, 6.383, 6.555], [0.145, 2.872, 12.21], [3.78, 4.45, 5.428], [2.109, 9.531, 5.568], [1.842, 8.138, 6.409], [5.511, 2.351, 8.082], [0.812, 10.788, 17.266], [2.535, 3.349, 7.382], [4.111, 5.93, 6.079], [8.166, 3.837, 10.62], [6.579, 3.515, 7.859], [9.089, 7.018, 15.775], [0.595, 0.866, 9.99], [4.239, 4.354, 11.497], [1.132, 9.81, 15.985], [9.141, 9.199, 9.971], [4.159, 5.885, 7.703], [8.142, 3.76, 7.581], [2.794, 3.078, 8.951], [1.873, 6.041, 13.737], [2.623, 4.529, 11.397], [9.405, 5.741, 14.821], [8.94, 2.442, 6.98], [2.239, 0.499, 6.266], [9.228, 8.556, 6.923], [8.087, 7.658, 6.153], [5.133, 6.892, 8.546], [8.111, 5.044, 6.556], [3.501, 2.99, 6.117], [4.367, 2.756, 9.15], [4.866, 2.257, 6.607], [0.177, 1.44, 11.415], [2.849, 6.98, 5.76], [6.927, 4.824, 10.986], [3.508, 9.333, 8.441], [3.264, 0.193, 7.547], [6.653, 6.576, 8.098], [2.259, 8.384, 7.978], [8.73, 8.344, 11.318], [2.16, 5.91, 12.105], [1.702, 3.396, 12.112], [4.753, 9.828, 11.308], [0.204, 7.961, 6.466], [2.305, 4.359, 9.801], [7.557, 2.345, 10.737], [5.508, 6.158, 12.776], [6.11, 8.933, 11.564], [8.171, 10.375, 13.073], [8.663, 4.085, 9.092], [6.868, 1.003, 10.24], [3.755, 9.645, 9.996], [9.53, 3.862, 11.52], [5.458, 5.463, 11.346], [1.906, 1.718, 9.473], [0.253, 6.105, 13.888], [9.102, 10.183, 6.671], [2.8, 1.732, 5.335], [9.939, 0.973, 8.9], [10.527, 8.978, 22.848], [5.083, 9.841, 14.799], [8.673, 3.543, 19.341], [7.026, 3.73, 22.851], [1.797, 6.189, 19.669], [1.779, 5.023, 23.222], [3.526, 2.255, 21.461], [5.656, 7.406, 15.472], [10.525, 10.229, 21.265], [3.527, 3.729, 22.848], [5.23, 2.333, 17.591], [0.245, 10.051, 19.183], [8.817, 11.182, 19.365], [8.758, 7.124, 17.701], [8.777, 2.584, 23.275], [3.526, 7.506, 21.463], [7.028, 7.505, 21.462], [8.775, 10.273, 23.223], [8.777, 6.392, 21.75], [6.771, 0.944, 17.64], [10.528, 7.507, 21.459], [1.776, 2.582, 23.273], [1.848, 2.238, 17.924], [9.761, 8.622, 18.462], [5.143, 3.653, 19.139], [10.48, 4.661, 19.165], [3.527, 8.979, 22.85], [5.276, 2.583, 23.274], [1.813, 0.926, 19.611], [0.223, 6.153, 17.811], [10.526, 2.256, 21.462], [10.498, 9.881, 14.831], [1.68, 2.582, 15.787], [5.277, 7.833, 23.275], [5.4, 7.435, 18.071], [7.026, 10.228, 21.266], [10.526, 4.98, 21.268], [10.451, 2.963, 17.761], [6.87, 10.135, 19.157], [8.513, 2.14, 17.758], [7.028, 8.978, 22.85], [1.918, 8.831, 19.102], [3.241, 3.792, 17.424], [5.272, 5.023, 23.223], [8.773, 5.025, 23.225], [7.178, 8.51, 18.037], [7.027, 2.256, 21.463], [5.255, 6.123, 19.631], [8.779, 7.832, 23.275], [5.276, 1.142, 21.75], [7.268, 8.106, 13.641], [4.639, 2.753, 15.643], [3.526, 4.979, 21.265], [3.439, 4.957, 19.132], [6.975, 4.692, 19.118], [1.775, 1.143, 21.747], [4.208, 9.01, 17.328], [5.276, 6.393, 21.75], [5.276, 10.273, 23.223], [8.775, 1.144, 21.75], [7.026, 4.978, 21.267], [1.639, 8.338, 16.523], [3.612, 10.073, 19.096], [1.775, 10.273, 23.221], [9.16, 1.648, 15.834], [8.742, 6.069, 19.557], [3.527, 10.227, 21.265], [10.527, 3.729, 22.851], [3.689, 8.509, 15.487], [1.776, 6.393, 21.75], [1.775, 7.832, 23.275], [6.916, 6.048, 17.641], [1.787, 3.655, 19.416], [9.817, 4.442, 15.656], [4.1, 1.18, 13.954], [7.844, 9.806, 15.779], [2.535, 7.502, 14.07], [3.562, 1.092, 17.696], [1.426, 9.15, 12.792], [8.892, 10.676, 14.762], [6.606, 6.5, 14.043], [6.581, 8.974, 15.088], [5.253, 0.897, 19.625], [2.667, 4.941, 14.593], [10.432, 2.855, 15.396], [3.411, 6.554, 17.742], [5.219, 8.847, 19.559], [3.095, 3.662, 15.662], [7.024, 3.417, 17.425], [2.491, 10.168, 15.082], [1.695, 7.273, 18.122]]}, "run_times": ["melt and quench of 2 cells with the learned potential PET-MAD, 64 runs (163 atoms): 2,264 to 5,360 s each on 4 vCPUs (AMD EPYC, Intel Xeon).", "r²SCAN relaxation, 128 runs (163 atoms): 98 to 851 s each on 16 vCPUs (AMD EPYC, Intel Xeon).", "HSE06 single point, 4 runs (163 atoms): 408 to 839 s each on 16 vCPUs (AMD EPYC, Intel Xeon)."]}